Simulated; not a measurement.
{"formula": "Na2AgNbSe4", "space_group": "I-42m", "property": "spin–orbit splittings at the band edges", "method": {"name": "r²SCAN with spin–orbit coupling", "program": "dft", "known_error": "In our tests on 11 semiconductors with no atom heavier than tellurium, r²SCAN's split-off energies were typically 5% under the measured ones (in Carrier and Wei, arXiv:cond-mat/0403409), while its gaps are usually too narrow, and its spin splittings have had only one test against measurement (Sakano et al., arXiv:1205.3005)."}, "notes": ["The bands, and so the gap, were made self-consistent with spin–orbit coupling, with no atom moved.", "Coordinates of k are in the reciprocal axes of the conventional cell.", "The remaining notes are on the crystal's structure and ground state.", "r²SCAN puts Cu's and Ag's filled d levels too high, so such a compound's gap is typically 0.6 to 1.1 eV too narrow, and can close."], "values": {"r²SCAN_gap_without_the_coupling_eV": 1.2, "r²SCAN_gap_with_the_coupling_eV": 1.17, "valence_top_at": "zone-boundary point k = (1, 0, 0)", "conduction_bottom_at": "zone-boundary point k = (1, 0, 0)", "valence_spin_splitting_meV": 0, "valence_spin_splitting_coefficient_α_eV_Å": "under 0.05", "conduction_spin_splitting_meV": 0, "conduction_spin_splitting_coefficient_α_eV_Å": "under 0.05"}, "structure": {"cell": {"a": 7.683, "c": 6.618}, "sites": [["Na", "4c", 0, 0.5, 0], ["Ag", "2a", 0, 0, 0], ["Nb", "2b", 0, 0, 0.5], ["Se", "8i", 0.1807, 0.1807, 0.2847]], "relaxed_in": "r²SCAN", "starting_structure": "a calculated one from the Alexandria database"}, "ground_state": {"method": "r²SCAN", "program": "dft", "energy_above_hull_meV_per_atom": 38, "magnetic_order": "none"}, "notes_on_the_results": {"notes": ["Without the coupling, neither edge is a threefold level that lies clear of the other bands, so no split-off energy is given.", "Spins at the valence edge: the band's two branches lie within 1 meV of each other. Near the zone-boundary point k = (1, 0, 0) they have no splitting that is linear in k, or one with a coefficient under 0.05 eV Å. The fit gives about 0.028, which is too small to be resolved here.", "Spins at the conduction edge: the band's two branches lie within 1 meV of each other. Near the zone-boundary point k = (1, 0, 0) they have no splitting that is linear in k, or one with a coefficient under 0.05 eV Å. The fit gives about 0.007, which is too small to be resolved here."]}, "run_times": {"this_property": ["r²SCAN+SOC single point with band energies (8 atoms, 45 k-points, with a search for the band edges over many further k-points): 25 s on 16 vCPUs (Intel Xeon)."]}}